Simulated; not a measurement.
{"formula": "LaCo2SbAs", "space_group": "P4/nmm", "property": "plasma frequency and Fermi velocity", "method": {"name": "r²SCAN", "program": "The DFT code and BoltzTraP2 26.3.1", "known_error": "In our tests on 28 metals, its plasma frequencies missed the measured ones by 13% in the median and were mostly too high, most of all in the magnets Fe and FeSn, at 1.7 and 2.6 times the measured."}, "notes": ["BoltzTraP2 interpolated the bands from 508 irreducible k-points. The sums over the Fermi surface are at 300 K, without spin–orbit coupling. The plasma frequency is Drude's, unscreened. All electrons are taken to have one mean free path λ, which isn't calculated. Correlations that make electrons heavier are left out.", "These are the figures of the magnetic order that is given, and can change much with that order.", "The remaining notes are on the crystal's structure and ground state.", "r²SCAN puts the magnetic metals Cr, Fe and Co too low in energy beside many of their compounds, so one that has been made can seem unstable, most of all where that element is among its competing phases.", "r²SCAN can give a metal moments that are too large, or that the real one lacks, and can choose the wrong order."], "caution": "The crystal's structure or ground state is in some doubt; see the notes after the results.", "values": {"plasma_frequency_eV": 3.62, "rms_fermi_velocity_1e5_m_per_s": 4.78, "resistivity_times_mean_free_path_1e-16_ohm_m2": 18.9, "lowest_plasma_frequency_eV": 1.99, "highest_plasma_frequency_eV": 4.21, "resistivity_times_mean_free_path_along_best_axis_1e-16_ohm_m2": 13.9, "resistivity_times_mean_free_path_along_worst_axis_1e-16_ohm_m2": 64.1, "spin_polarisation_of_current_percent": 26}, "structure": {"origin_choice": 2, "cell": {"a": 4.349, "c": 9.833}, "sites": [["La", "2c", 0.25, 0.25, 0.2677], ["Co", "2a", 0.75, 0.25, 0], ["Co", "2c", 0.25, 0.25, 0.5971], ["Sb", "2c", 0.25, 0.25, 0.8593], ["As", "2b", 0.75, 0.25, 0.5]], "relaxed_in": "r²SCAN", "starting_structure": "a calculated one from the Open Quantum Materials Database"}, "ground_state": {"method": "r²SCAN", "program": "dft", "energy_above_hull_meV_per_atom": 137, "magnetic_order": "ferromagnetic", "kind_of_order_is_decided_in_this_method": false}, "notes_on_the_results": {"notes": ["The plasma frequency is 4.21 eV in the ab plane and 1.99 along c, with a root mean square of 3.62.", "The resistivity times λ is 13.9 × 10⁻¹⁶ Ω m² in the ab plane and 64.1 along c, with a harmonic mean of 18.9.", "The mean plasma frequency is 2.88 eV for the majority spin and 2.20 eV for the minority spin, which add in squares. In these sums the two spins have 0.19 and 0.22 states per eV and atom, with root-mean-square velocities of 5.62 and 3.93 × 10⁵ m/s. With one relaxation time, the current's spin polarisation is 26%, in favour of the majority spin.", "The remaining notes are on the crystal's structure and ground state.", "The magnetic order is undecided, since the lowest states are too close to rank with confidence.", "A distortion to a lower symmetry strains the crystal by up to 1.1%, which is averaged out in the structure that is given."]}, "run_times": {"this_property": ["r²SCAN single point with band energies, 5 runs (10 atoms, 486 k-points, spin-polarised): from 27 s (bands at 82 k-points) to 57 s (bands at 508 k-points) on 16 vCPUs, summing to 3.7 min.", "BoltzTraP2, band interpolation and Boltzmann transport, 3 runs (10 atoms, 11 bands): from 5 s (82 irreducible k-points) to 7 s (508 irreducible k-points) on 4 vCPUs (Intel Xeon), summing to 18 s.", "Together these used 60 vCPU-minutes."]}}